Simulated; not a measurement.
{"formula": "Cs3Mo4O4(PO4)3", "space_group": "P1", "property": "refractive index and optical absorption", "method": {"name": "r²SCAN+U by independent particles, moved to HSE06's gap, without excitons, local fields, phonons or spin–orbit coupling", "program": "our DFT code", "known_error": "We have no test on magnets, and in our tests on 54 other crystals with direct gaps over 1.2 eV, it missed the refractive index measured below the gap by 3% on average."}, "notes": ["In a magnet one shift for all transitions is crude, and those within an ion's own shell, which colour many such crystals, are missing.", "The onsets share the error of HSE06's gap. In our one test on a magnet of a 4d or 5d metal HSE06's gap was about 2 eV wider than the measured one, and in 44 magnetic insulators of 3d metals it missed by 0.7 eV on average.", "Coordinates of k are in the reciprocal axes of the conventional cell.", "The remaining notes are on the crystal's structure and ground state.", "In r²SCAN+U, our DFT code puts Mo₂O₃, of which our lists have no measured sample, 0.2 eV per Mo below a mixture of Mo and MoO₂, with the metal at its fitted energy. VASP, whose U acts on other orbitals, puts it 0.1 eV above. So the energy of a reaction in which trivalent Mo changes its valence is unsure by a few tenths of an eV per Mo, which can bear on the energy above the hull.", "The gap in r²SCAN+U may be too narrow, but a U on Mo or W can also open a gap in a crystal that is really a metal.", "r²SCAN+U can choose the wrong magnetic order, or give one to a crystal that really has none.", "With a U, an order of the d orbitals can distort a crystal far more than it really does."], "caution": "Some of these results are doubtful; see the notes after them.", "structure": {"cell": {"a": 7.985, "b": 8.007, "c": 8.03, "alpha": 90.59, "beta": 91.02, "gamma": 91.09}, "sites": [["Cs", "1a", 0, 0, 0], ["Cs", "1a", 0.0137, 0.496, 0.4864], ["Cs", "1a", 0.5034, 0.9932, 0.4925], ["Mo", "1a", 0.371, 0.6316, 0.8709], ["Mo", "1a", 0.3743, 0.3668, 0.1326], ["Mo", "1a", 0.6385, 0.3639, 0.8665], ["Mo", "1a", 0.6432, 0.6349, 0.1415], ["P", "1a", 0.0066, 0.497, 0.9975], ["P", "1a", 0.5067, 0.9979, 0.0012], ["P", "1a", 0.5089, 0.498, 0.5038], ["O", "1a", 0.1074, 0.3793, 0.1092], ["O", "1a", 0.1162, 0.6027, 0.877], ["O", "1a", 0.3826, 0.6283, 0.1232], ["O", "1a", 0.3868, 0.0998, 0.1078], ["O", "1a", 0.3892, 0.3792, 0.8686], ["O", "1a", 0.3943, 0.6106, 0.6074], ["O", "1a", 0.3935, 0.884, 0.8834], ["O", "1a", 0.3948, 0.381, 0.3962], ["O", "1a", 0.6168, 0.1015, 0.8823], ["O", "1a", 0.6204, 0.3808, 0.6118], ["O", "1a", 0.6201, 0.6206, 0.8806], ["O", "1a", 0.6247, 0.9008, 0.1169], ["O", "1a", 0.6295, 0.6108, 0.4062], ["O", "1a", 0.6372, 0.3738, 0.1117], ["O", "1a", 0.8951, 0.3833, 0.8803], ["O", "1a", 0.9107, 0.6186, 0.1071]], "relaxed_in": "r²SCAN+U (U = 2.7 eV on Mo)", "starting_structure": "a calculated one from the Open Quantum Materials Database"}, "values": {"refractive_index_at_long_wavelengths": 1.74, "electronic_permittivity": 3.02, "refractive_index_at_589_nm": 1.68, "refractive_index_at_589_nm_by_polarisation": {"at 47° from b": 1.6, "at 30° from a": 1.69, "at 44° from b": 1.74}, "birefringence_at_long_wavelengths": 0.03, "birefringence_at_589_nm": 0.135, "abbe_number": null, "onset_of_direct_absorption_at_1_per_μm_eV": 1.59, "onset_above_band_gap_eV": 0.17, "onset_of_direct_absorption_at_10_per_μm_eV": 4.16, "direct_absorption_at_589_nm_per_μm": 0.6, "efficiency_of_an_ideal_solar_cell_0.5_μm_thick_by_direct_absorption_percent": 18.5}, "ground_state": {"method": "r²SCAN+U", "program": "our DFT code", "energy_above_hull_meV_per_atom": 21, "magnetic_order": "ferrimagnetic"}, "notes_on_the_results": {"notes": ["Every transition is moved up by 0.17 eV, which makes the least direct gap 1.50 eV, as in HSE06. The band gap in HSE06 is 1.42 eV, and without phonons nothing is absorbed between the two.", "The transition across r²SCAN+U's least direct gap, at the zone-boundary point k = (0.5, 0, 0), is weak: its Kane energy 2|p|²/m is 0.02 eV, as a mean over polarisations. No transition at that point up to 3.0 eV higher has a mean Kane energy of 1 eV.", "Some polarisation reaches 1 per μm at 1.53 eV, and at 1.69 eV all of them do, a spread of 0.16 eV. The first polarisation lies at 12° from a and the last at 24° from b, 79° apart.", "Up to 9 eV, the mean ε₂, smoothed by 0.1 eV, has 6 peaks, of which the lowest in energy and the most prominent are 0.55 at 1.8 eV, 0.73 at 4.2 eV, 1.3 at 6.2 eV and 2.7 at 8.3 eV.", "Light of 589 nm lies above the direct gap, so the index there is the real part of a complex one, which we haven't tested and which can change fast with the wavelength. The mean index rises by 0.0779 from 656 to 486 nm, for an Abbe number of 8.7, which doesn't count, since the crystal absorbs at or near those wavelengths.", "Sunlight (AM1.5G) offers 32.2 mA/cm² above the band gap of 1.42 eV, of which a film 500 nm thick on a mirror, with no reflection at its front, absorbs 18.2 by direct transitions. With only the radiative loss of a perfect absorber with that gap, a film's efficiency would be 18.5%.", "HSE06 can hold up moments and open a false gap in a compound of a 4d or 5d metal that is really a metal, as many ruthenates and molybdates are.", "The remaining notes are on the crystal's structure and ground state.", "The crystal's relaxation began in space group P-43m with 26 atoms in the primitive cell, and didn't keep that symmetry.", "Against the structure on which the magnetic orders were first compared, the lowest one's relaxation shifts atoms by up to 0.08 Å.", "A U works against bonds between atoms of Mo or W, and favours moments in their place. In this crystal, atoms of Mo or W have moments, and their polyhedra share edges or faces. Not all such neighbours really bond. But if these do, their moments, their couplings and the gap may be false, and a form with shorter bonds may be more stable. An oxide may also seem much more stable than it is: of 36 with such moments, the U lowered the energy above the hull in 28, and by over 100 meV per atom in 11."]}, "run_times": {"this_property": ["Our DFT code, HSE06 single point, 2 runs (26 atoms, 16 k-points, spin-polarised): 94 s to 1.9 min each on 32 vCPUs (Intel Xeon).", "Our DFT code, PBEsol+U single point, 2 runs (26 atoms, 8 k-points, spin-polarised): 16 to 49 s each on 4 vCPUs (Intel Xeon).", "Our DFT code, PBEsol+U search for the lowest filling of the orbitals (26 atoms, 8 k-points, spin-polarised, light settings): 3.2 min on 4 vCPUs (Intel Xeon).", "Our DFT code, r²SCAN+U single point with independent-particle optics (26 atoms, 90 k-points, 218 bands, k·p interpolation between the k-points, spin-polarised): 3.4 min on 16 vCPUs (AMD EPYC).", "Our DFT code, r²SCAN+U single point with independent-particle optics (26 atoms, 90 k-points, 1 k-point for the optics, 57 empty bands, spin-polarised): 4.6 min on 16 vCPUs (Intel Xeon).", "Together these used 4.2 vCPU-hours."]}}